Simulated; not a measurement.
{"formula": "K2Tl3NpO6", "space_group": "C2/m", "property": "relaxed structure and formation energy", "method": {"name": "r²SCAN", "program": "dft", "known_error": "On compounds of Pa to Cm in our tests, with or without rVV10, it missed over 50 measured formation enthalpies by 0.07 to 0.08 eV per atom and 147 volumes by 2.2% on average."}, "notes": ["A learned potential took the relaxation's first steps, and DFT finished it. No distortion of lower symmetry was looked for, except any that an order of spins or orbitals brings, so the crystal may be unstable against one.", "The values with spin–orbit coupling rest on a further run, with no atom moved. All the others leave it out. With Pa to Cm we haven't tested the coupling's effect on the formation energy against measurement, and it can differ much between functionals and between programs.", "The hull is built from a list of measured and predicted phases of these elements, in the same method. Most of those were relaxed by a learned potential and then loosely by DFT, which in a few left the potential's cell as it was.", "In our tests the cohesive energies of Th to Cm missed by up to 1 eV per atom.", "Without spin–orbit coupling, which lowers free atoms of Tl, Pb, Bi and Po, the cohesive energy is too high.", "A label such as Tl1 counts that element's sites, in the structure's order.", "The formation energy is relative to bcc K, hcp Tl, α-Np and O₂ molecules.", "Our list of phases has no other structure of this formula, so none was compared.", "Neptunium has no stable isotope, so this crystal is radioactive.", "Where empty 5f levels set the gap, that in r²SCAN can be far narrower than a hybrid functional's, and we haven't tested it against measurement.", "With spin–orbit coupling a gap in r²SCAN is usually too narrow, so it needn't be nearer the real one than the gap without."], "values": {"formation_energy_eV_per_atom": -1.824, "energy_above_hull_meV_per_atom": 59, "cohesive_energy_eV_per_atom": 4.27, "band_gap_eV": 0.86, "gap_is_direct": false, "least_direct_gap_eV": 0.87, "density_g_per_cm3": 7.41, "volume_Å3_per_atom": 19.14, "magnetic_order": "none", "formation_energy_with_spin_orbit_eV_per_atom": -1.818, "band_gap_with_spin_orbit_eV": 0.74, "least_direct_gap_with_spin_orbit_eV": 0.74, "dimensions_of_bonding": 3, "is_polar": false, "nearest_neighbours_Å": {"Np–O": 1.96, "Tl–O": 2.51, "K–O": 2.67}, "neighbours": {"K": "6 O (2 at 2.67, 2 at 2.78 and 2 at 2.91 Å)", "Tl1": "6 O (4 at 2.81 and 2 at 3.08 Å)", "Tl2": "4 O (2 at 2.51 and 2 at 2.77 Å) [TlO₄, all to one side, with angles of 67, 88, 100 and 163°]", "Np": "6 O (4 at 1.96 and 2 at 2.18 Å) [NpO₆ octahedron, uneven bonds]", "O1": "1 Np at 2.18 Å, 3 Tl (2 at 2.51 and 1 at 3.08 Å) and 2 K at 2.91 Å", "O2": "1 Np at 1.96 Å, 2 K at 2.67 and 2.78 Å and 2 Tl at 2.77 and 2.81 Å"}, "shortest_distances_of_other_pairs_Å": {"Tl–Tl": 3.6, "Tl–Np": 3.68, "K–Tl": 3.74, "K–K": 3.78, "K–Np": 3.8}, "lowest_mixture_of_other_formulas": [{"formula": "K2NpO4", "space_group": "I4/mmm", "share_of_atoms": 0.583, "formation_energy_eV_per_atom": -2.722, "structure_is_from": "the Materials Project"}, {"formula": "Tl4O3", "space_group": "P2_1/m", "share_of_atoms": 0.292, "formation_energy_eV_per_atom": -0.727, "structure_is_from": "the Materials Project"}, {"formula": "Tl2O", "space_group": "R-3m", "share_of_atoms": 0.125, "formation_energy_eV_per_atom": -0.664, "structure_is_from": "the Materials Project"}], "energy_above_that_mixture_meV_per_atom": 59}, "structure": {"cell": {"a": 6.567, "b": 11.455, "c": 6.408, "beta": 107.65}, "sites": [["K", "4g", 0, 0.1684, 0], ["Tl", "2c", 0, 0, 0.5], ["Tl", "4h", 0, 0.3428, 0.5], ["Np", "2b", 0, 0.5, 0], ["O", "4i", 0.3203, 0, 0.2348], ["O", "8j", 0.1878, 0.379, 0.173]], "relaxed_in": "r²SCAN", "before_relaxation": {"source": "a calculated one from the Alexandria database", "space_group": "C2/m", "cell": {"a": 6.631, "b": 11.684, "c": 6.514, "beta": 107.79}, "sites": [["K", "4g", 0, 0.1693, 0], ["Tl", "2c", 0, 0, 0.5], ["Tl", "4h", 0, 0.3454, 0.5], ["Np", "2b", 0, 0.5, 0], ["O", "4i", 0.32, 0, 0.2271], ["O", "8j", 0.1881, 0.3795, 0.1743]]}}, "notes_on_the_results": {"notes": ["Through its 6 O, Tl1 shares edges with 4 Tl and 2 Np, and corners with 2 Np. Through its 4 O, Tl2 shares edges with 3 Tl and 2 Np. Through its 6 O, Np shares edges with 6 Tl, and corners with 2 Tl. That count leaves out K.", "No moments survive from a start with parallel spins.", "The band gap is indirect, from Γ to the zone-boundary point k = (0, 1, 0). The least direct gap lies at Γ. Here k is in the reciprocal axes of the conventional cell.", "Spin–orbit coupling changes the gap by at most a third, and on average narrows the direct gaps by under a third of the least one, so the bands are taken not to be inverted by it."]}, "run_times": {"relaxation_and_ground_state": ["The learned potential PET-OMat, first guess at the structure, which DFT may not use (12 atoms): 8 s on 4 vCPUs (Intel Xeon).", "r²SCAN single point, 4 runs (12 atoms): from 26 s (60 k-points) to 87 s (36 k-points, spin-polarised) on 4 vCPUs (Intel Xeon), summing to 3.2 min.", "r²SCAN single point (12 atoms, 36 k-points, spin-polarised): 19 s on 16 vCPUs (AMD EPYC).", "r²SCAN relaxation (12 atoms, 100 k-points, 7 steps): 43 s on 16 vCPUs (Intel Xeon).", "r²SCAN single point with band energies (12 atoms, 96 k-points, bands at 193 k-points): 10 s on 16 vCPUs (AMD EPYC).", "r²SCAN single point with band energies (12 atoms, 96 k-points, bands at 32 k-points): 49 s on 4 vCPUs (Intel Xeon).", "r²SCAN+SOC single point with band energies, 2 runs (12 atoms, 60 k-points): 44 s (bands at 12 k-points) and 6.8 min (with a search for the band edges over many further k-points) on 16 vCPUs (Intel Xeon).", "Together these used 2.6 vCPU-hours."]}}